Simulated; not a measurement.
{"formula": "NH4BPO4F", "space_group": "P2_13", "property": "Seebeck coefficient against doping and temperature", "of": {"carriers": "holes"}, "method": {"name": "Boltzmann equation at a constant relaxation time, on r²SCAN's bands with spin–orbit coupling", "program": "The DFT code and BoltzTraP2 26.3.1", "known_error": "In our only tests with gaps over 1 eV in r²SCAN, on three oxides and TiCoSb, whose gaps reach 2.2 eV, it fell short of all 14 measured coefficients, typically by a third."}, "notes": ["BoltzTraP2 interpolated the bands from 21 k-points that symmetry leaves distinct, and misses further points near the edges by about 2 meV.", "Each mass is that of one parabolic band with as many holes and the same conductivity or Seebeck coefficient.", "While one sign of carrier conducts, the coefficient depends on how the relaxation time changes with energy, and not on its length. The second set of values has scattering in proportion to the density of states, which in doped crystals missed measurements by more, nearly always falling short, and sometimes had the wrong sign.", "Doping only moves the Fermi level in the static crystal's bands, which is crude at 10²¹ per cm³. Phonon drag and polarons are left out, and whether the crystal can be so doped or so heated isn't calculated.", "The remaining notes are on the crystal's structure and ground state.", "The gap in r²SCAN is typically 20 to 30% too narrow, by our tests."], "caution": "Some of these results are doubtful; see the notes after them.", "structure": {"cell": {"a": 7.619}, "sites": [["N", "4a", 0.1187, 0.1187, 0.1187], ["H", "4a", 0.1959, 0.1959, 0.1959], ["H", "12b", -0.0104, 0.151, 0.1424], ["B", "4a", 0.3828, 0.3828, 0.3828], ["P", "4a", 0.8524, 0.8524, 0.8524], ["O", "4a", 0.7391, 0.7391, 0.7391], ["O", "12b", 0.0475, 0.7949, 0.8643], ["F", "4a", 0.4888, 0.4888, 0.4888]], "relaxed_in": "r²SCAN", "starting_structure": "a measured one from the Crystallography Open Database"}, "values": {"net_doping_per_cm3": [1e+18, 1e+19, 1e+20, 1e+21], "seebeck_coefficient_microvolt_per_K": {"300 K": [816, 618, 419, 216], "600 K": [844, 646, 447, 246], "900 K": [866, 667, 469, 269]}, "seebeck_coefficient_with_scattering_by_density_of_states_microvolt_per_K": {"300 K": [839, 641, 442, 241], "600 K": [860, 662, 463, 262], "900 K": [876, 677, 479, 278]}, "conductivity_over_relaxation_time_1e18_per_ohm_m_s": {"300 K": [0.001, 0.01, 0.099, 0.95], "600 K": [0.00062, 0.0062, 0.062, 0.59], "900 K": [0.00044, 0.0044, 0.044, 0.42]}, "fermi_level_below_the_valence_band_top_eV": {"300 K": [-0.21, -0.15, -0.09, -0.03], "600 K": [-0.45, -0.33, -0.21, -0.09], "900 K": [-0.71, -0.53, -0.35, -0.16]}, "conductivity_mass_in_electron_masses": {"300 K": [28, 28, 28, 30], "600 K": [45, 45, 45, 48], "900 K": [64, 64, 64, 67]}, "seebeck_mass_in_electron_masses": {"300 K": [12, 12, 12, 11], "600 K": [7.6, 7.6, 7.5, 7.1], "900 K": [6.0, 6.0, 5.9, 5.7]}, "highest_power_factor_over_relaxation_time_1e10_W_per_m_K2_s": {"300 K": 4.4, "600 K": 3.6, "900 K": 3.0}, "doping_at_that_power_factor_per_cm3": {"300 K": 1e+21, "600 K": 1e+21, "900 K": 1e+21}, "seebeck_coefficient_at_that_power_factor_microvolt_per_K": {"300 K": 216, "600 K": 246, "900 K": 269}, "gap_of_these_bands_eV": 6.61}, "ground_state": {"method": "r²SCAN", "program": "dft", "energy_above_hull_meV_per_atom": 0, "magnetic_order": "none"}, "notes_on_the_results": {"notes": ["The holes are so heavy that they may hop rather than move in bands, which the calculation assumes.", "The bands have a gap of 6.61 eV, against a gap of 6.62 eV without spin–orbit coupling.", "Within 0.3 eV of their top, the valence bands have maxima at X (one valley), at X (3 valleys), at Γ (one valley, 0.05 eV lower), at M (3 valleys, 0.12 eV lower) and further off at other points. Valleys with a barrier of under 15 meV between them count as one.", "The highest power factor is sought among the dopings of 10¹⁷ to 10²¹ per cm³ that give the coefficient the carriers' own sign, and leave the Fermi level within 0.5 eV of the gap. At 300, 600 and 900 K it is still rising at one of those limits."]}, "run_times": {"this_property": ["r²SCAN+SOC single point with band energies, 2 runs (48 atoms, 3×3×3 k-mesh): 22 s (bands at 11 k-points) and 46 s (bands at 38 k-points) on 16 vCPUs (AMD EPYC).", "BoltzTraP2, band interpolation and Boltzmann transport (48 atoms, 28 bands, 21 irreducible k-points): 5 s on 4 vCPUs (Intel Xeon).", "BoltzTraP2, band interpolation and search for valleys (48 atoms, 28 bands, 21 irreducible k-points): 2 s on 4 vCPUs (Intel Xeon).", "Together these used 19 vCPU-minutes."]}}